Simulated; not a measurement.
{"formula": "ZnS", "space_group": "P3m1", "property": "infrared spectrum", "method": {"name": "r²SCAN, from the harmonic vibrations at Γ and the Born charges", "program": "dft", "known_error": "In our tests of r²SCAN on 200 measured infrared and Raman lines of 41 crystals, half of the frequencies were within 1.6% and nine in ten within 7%, soft ones worst, but no intensity was compared with a measurement."}, "notes": ["By symmetry, the optical modes are 27A1 + 27E, seen in both Raman and infrared spectra.", "Only a few kinds of bond are examined in naming a mode's motion, so it may also stretch others.", "The lines are at their harmonic, transverse frequencies. Stability away from Γ wasn't calculated. Intensities are areas, averaged over directions and for a mole of the formula as it's written. A relative one has the largest as 100. Brackets give the direction of the field that is absorbed. Only the main shares of the kinetic energy are given.", "The remaining notes are on the crystal's structure and ground state.", "The gap in r²SCAN is typically 20 to 30% too narrow, by our tests."], "values": {"infrared_active_lines": 54, "strongest_line_cm-1": 274, "its_intensity_km_per_mol": 341, "total_intensity_km_per_mol": 534, "highest_polar_longitudinal_frequency_cm-1": 343, "lines": [{"frequency_cm-1": 20, "symmetry": "E (⊥ c)", "relative_intensity": 0, "raman_active": true, "kinetic_energy": "Zn 68%, S 32%"}, {"frequency_cm-1": 20, "symmetry": "E (⊥ c)", "relative_intensity": 0, "raman_active": true, "kinetic_energy": "Zn 68%, S 32%"}, {"frequency_cm-1": 38, "symmetry": "E (⊥ c)", "relative_intensity": 0, "raman_active": true, "kinetic_energy": "Zn 69%, S 31%"}, {"frequency_cm-1": 38, "symmetry": "E (⊥ c)", "relative_intensity": 0, "raman_active": true, "kinetic_energy": "Zn 69%, S 31%"}, {"frequency_cm-1": 45, "symmetry": "A1 (∥ c)", "relative_intensity": 0, "raman_active": true, "kinetic_energy": "Zn 68%, S 32%"}, {"frequency_cm-1": 45, "symmetry": "A1 (∥ c)", "relative_intensity": 0, "raman_active": true, "kinetic_energy": "Zn 68%, S 32%"}, {"frequency_cm-1": 52, "symmetry": "E (⊥ c)", "relative_intensity": 0, "raman_active": true, "kinetic_energy": "Zn 71%, S 29%"}, {"frequency_cm-1": 52, "symmetry": "E (⊥ c)", "relative_intensity": 0, "raman_active": true, "kinetic_energy": "Zn 71%, S 29%"}, {"frequency_cm-1": 62, "symmetry": "E (⊥ c)", "relative_intensity": 0, "raman_active": true, "kinetic_energy": "Zn 73%, S 27%"}, {"frequency_cm-1": 62, "symmetry": "E (⊥ c)", "relative_intensity": 0, "raman_active": true, "kinetic_energy": "Zn 73%, S 27%"}, {"frequency_cm-1": 68, "symmetry": "E (⊥ c)", "relative_intensity": 0, "raman_active": true, "kinetic_energy": "Zn 74%, S 26%"}, {"frequency_cm-1": 68, "symmetry": "E (⊥ c)", "relative_intensity": 0, "raman_active": true, "kinetic_energy": "Zn 74%, S 26%"}, {"frequency_cm-1": 71, "symmetry": "E (⊥ c)", "relative_intensity": 0, "raman_active": true, "kinetic_energy": "Zn 75%, S 25%"}, {"frequency_cm-1": 71, "symmetry": "E (⊥ c)", "relative_intensity": 0, "raman_active": true, "kinetic_energy": "Zn 75%, S 25%"}, {"frequency_cm-1": 72, "symmetry": "E (⊥ c)", "relative_intensity": 0, "raman_active": true, "kinetic_energy": "Zn 76%, S 24%"}, {"frequency_cm-1": 88, "symmetry": "A1 (∥ c)", "relative_intensity": 0, "raman_active": true, "kinetic_energy": "Zn 71%, S 29%"}, {"frequency_cm-1": 88, "symmetry": "A1 (∥ c)", "relative_intensity": 0, "raman_active": true, "kinetic_energy": "Zn 71%, S 29%"}, {"frequency_cm-1": 125, "symmetry": "A1 (∥ c)", "relative_intensity": 0, "raman_active": true, "kinetic_energy": "Zn 76%, S 24%"}, {"frequency_cm-1": 126, "symmetry": "A1 (∥ c)", "relative_intensity": 0, "raman_active": true, "kinetic_energy": "Zn 76%, S 24%"}, {"frequency_cm-1": 156, "symmetry": "A1 (∥ c)", "relative_intensity": 0, "raman_active": true, "kinetic_energy": "Zn 83%, S 17%"}, {"frequency_cm-1": 157, "symmetry": "A1 (∥ c)", "relative_intensity": 0, "raman_active": true, "kinetic_energy": "Zn 83%, S 17%"}, {"frequency_cm-1": 179, "symmetry": "A1 (∥ c)", "relative_intensity": 0, "raman_active": true, "kinetic_energy": "Zn 90%"}, {"frequency_cm-1": 179, "symmetry": "A1 (∥ c)", "relative_intensity": 0, "raman_active": true, "kinetic_energy": "Zn 90%"}, {"frequency_cm-1": 192, "symmetry": "A1 (∥ c)", "relative_intensity": 0, "raman_active": true, "kinetic_energy": "Zn 95%"}, {"frequency_cm-1": 192, "symmetry": "A1 (∥ c)", "relative_intensity": 0, "raman_active": true, "kinetic_energy": "Zn 95%"}, {"frequency_cm-1": 196, "symmetry": "A1 (∥ c)", "relative_intensity": 0, "raman_active": true, "kinetic_energy": "Zn 97%"}, {"frequency_cm-1": 273, "symmetry": "A1 (∥ c)", "relative_intensity": 53, "raman_active": true, "kinetic_energy": "S 67%, Zn 33%", "motion": "stretches Zn–S"}, {"frequency_cm-1": 274, "symmetry": "E (⊥ c)", "relative_intensity": 100, "raman_active": true, "kinetic_energy": "S 67%, Zn 33%", "motion": "stretches Zn–S"}, {"frequency_cm-1": 274, "symmetry": "E (⊥ c)", "relative_intensity": 0, "raman_active": true, "kinetic_energy": "S 68%, Zn 32%", "motion": "stretches Zn–S"}, {"frequency_cm-1": 274, "symmetry": "E (⊥ c)", "relative_intensity": 2, "raman_active": true, "kinetic_energy": "S 68%, Zn 32%", "motion": "stretches Zn–S"}, {"frequency_cm-1": 275, "symmetry": "E (⊥ c)", "relative_intensity": 0, "raman_active": true, "kinetic_energy": "S 70%, Zn 30%", "motion": "stretches Zn–S"}, {"frequency_cm-1": 276, "symmetry": "E (⊥ c)", "relative_intensity": 0, "raman_active": true, "kinetic_energy": "S 69%, Zn 31%", "motion": "stretches Zn–S"}, {"frequency_cm-1": 278, "symmetry": "E (⊥ c)", "relative_intensity": 0, "raman_active": true, "kinetic_energy": "S 71%, Zn 29%", "motion": "stretches Zn–S"}, {"frequency_cm-1": 279, "symmetry": "E (⊥ c)", "relative_intensity": 0, "raman_active": true, "kinetic_energy": "S 71%, Zn 29%", "motion": "stretches Zn–S"}, {"frequency_cm-1": 281, "symmetry": "E (⊥ c)", "relative_intensity": 0, "raman_active": true, "kinetic_energy": "S 73%, Zn 27%", "motion": "stretches Zn–S"}, {"frequency_cm-1": 282, "symmetry": "E (⊥ c)", "relative_intensity": 0, "raman_active": true, "kinetic_energy": "S 73%, Zn 27%", "motion": "stretches Zn–S"}, {"frequency_cm-1": 284, "symmetry": "E (⊥ c)", "relative_intensity": 0, "raman_active": true, "kinetic_energy": "S 75%, Zn 25%", "motion": "stretches Zn–S"}, {"frequency_cm-1": 284, "symmetry": "E (⊥ c)", "relative_intensity": 0, "raman_active": true, "kinetic_energy": "S 74%, Zn 26%", "motion": "stretches Zn–S"}, {"frequency_cm-1": 286, "symmetry": "E (⊥ c)", "relative_intensity": 0, "raman_active": true, "kinetic_energy": "S 75%, Zn 25%", "motion": "stretches Zn–S"}, {"frequency_cm-1": 287, "symmetry": "E (⊥ c)", "relative_intensity": 0, "raman_active": true, "kinetic_energy": "S 75%, Zn 25%", "motion": "stretches Zn–S"}, {"frequency_cm-1": 288, "symmetry": "E (⊥ c)", "relative_intensity": 0, "raman_active": true, "kinetic_energy": "S 75%, Zn 25%", "motion": "stretches Zn–S"}, {"frequency_cm-1": 338, "symmetry": "A1 (∥ c)", "relative_intensity": 0, "raman_active": true, "kinetic_energy": "S 94%", "motion": "stretches Zn–S"}, {"frequency_cm-1": 338, "symmetry": "A1 (∥ c)", "relative_intensity": 0, "raman_active": true, "kinetic_energy": "S 93%", "motion": "stretches Zn–S"}, {"frequency_cm-1": 338, "symmetry": "A1 (∥ c)", "relative_intensity": 0, "raman_active": true, "kinetic_energy": "S 92%", "motion": "stretches Zn–S"}, {"frequency_cm-1": 338, "symmetry": "A1 (∥ c)", "relative_intensity": 0, "raman_active": true, "kinetic_energy": "S 89%", "motion": "stretches Zn–S"}, {"frequency_cm-1": 338, "symmetry": "A1 (∥ c)", "relative_intensity": 0, "raman_active": true, "kinetic_energy": "S 92%", "motion": "stretches Zn–S"}, {"frequency_cm-1": 339, "symmetry": "A1 (∥ c)", "relative_intensity": 0, "raman_active": true, "kinetic_energy": "S 83%, Zn 17%", "motion": "stretches Zn–S"}, {"frequency_cm-1": 339, "symmetry": "A1 (∥ c)", "relative_intensity": 0, "raman_active": true, "kinetic_energy": "S 83%, Zn 17%", "motion": "stretches Zn–S"}, {"frequency_cm-1": 340, "symmetry": "A1 (∥ c)", "relative_intensity": 0, "raman_active": true, "kinetic_energy": "S 77%, Zn 23%", "motion": "stretches Zn–S"}, {"frequency_cm-1": 340, "symmetry": "A1 (∥ c)", "relative_intensity": 0, "raman_active": true, "kinetic_energy": "S 77%, Zn 23%", "motion": "stretches Zn–S"}, {"frequency_cm-1": 341, "symmetry": "A1 (∥ c)", "relative_intensity": 0, "raman_active": true, "kinetic_energy": "S 71%, Zn 29%", "motion": "stretches Zn–S"}, {"frequency_cm-1": 341, "symmetry": "A1 (∥ c)", "relative_intensity": 0, "raman_active": true, "kinetic_energy": "S 72%, Zn 28%", "motion": "stretches Zn–S"}, {"frequency_cm-1": 342, "symmetry": "A1 (∥ c)", "relative_intensity": 0, "raman_active": true, "kinetic_energy": "S 69%, Zn 31%", "motion": "stretches Zn–S"}, {"frequency_cm-1": 342, "symmetry": "A1 (∥ c)", "relative_intensity": 0, "raman_active": true, "kinetic_energy": "S 69%, Zn 31%", "motion": "stretches Zn–S"}]}, "measured": ["Measured on ZnS (β, F-43m): zone-centre LO phonon 352 cm⁻¹.", "Measured on ZnS (phase not stated): zone-centre LO phonon 347 cm⁻¹."], "structure": {"cell": {"a": 3.81, "c": 43.599}, "sites": [["Zn", "1a", 0, 0, 0], ["Zn", "1a", 0, 0, 0.1429], ["Zn", "1a", 0, 0, 0.2859], ["Zn", "1a", 0, 0, 0.5001], ["Zn", "1a", 0, 0, 0.7143], ["Zn", "1b", "1/3", "2/3", 0.2144], ["Zn", "1b", "1/3", "2/3", 0.4286], ["Zn", "1b", "1/3", "2/3", 0.5716], ["Zn", "1b", "1/3", "2/3", 0.7857], ["Zn", "1b", "1/3", "2/3", 0.9287], ["Zn", "1c", "2/3", "1/3", 0.0715], ["Zn", "1c", "2/3", "1/3", 0.3573], ["Zn", "1c", "2/3", "1/3", 0.643], ["Zn", "1c", "2/3", "1/3", 0.8572], ["S", "1a", 0, 0, 0.0894], ["S", "1a", 0, 0, 0.2324], ["S", "1a", 0, 0, 0.4465], ["S", "1a", 0, 0, 0.6608], ["S", "1a", 0, 0, 0.9465], ["S", "1b", "1/3", "2/3", 0.1608], ["S", "1b", "1/3", "2/3", 0.3751], ["S", "1b", "1/3", "2/3", 0.5181], ["S", "1b", "1/3", "2/3", 0.7322], ["S", "1b", "1/3", "2/3", 0.8751], ["S", "1c", "2/3", "1/3", 0.0179], ["S", "1c", "2/3", "1/3", 0.3037], ["S", "1c", "2/3", "1/3", 0.5894], ["S", "1c", "2/3", "1/3", 0.8036]], "relaxed_in": "r²SCAN", "starting_structure": "a calculated one from the Materials Project"}, "ground_state": {"method": "r²SCAN", "program": "dft", "energy_above_hull_meV_per_atom": 0, "magnetic_order": "none"}, "notes_on_the_results": {"notes": ["The Born charges, as means over directions and each element's atoms, are 1.98 for Zn and −1.98 for S."]}, "run_times": {"this_property": ["r²SCAN DFPT Γ-point phonons, permittivity and Born charges with their ground state (28 atoms, 49 k-points, further k-points of its own for the field's response): 4.5 min on 16 vCPUs (Intel Xeon)."]}}